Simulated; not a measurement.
{"formula": "MgCd3Te4", "space_group": "P-43m", "property": "point defect", "of": {"defect": "interstitial H"}, "method": {"name": "r²SCAN+rVV10 supercell at one k-point, searched from several starting structures in PBEsol, corrected for its size, and set against HSE06's band edges", "program": "VASP 6.6.1, with our DFT code for the band edges and the permittivity, and pydefect 0.10.1 for the correction", "known_error": "Hydrogen's levels were 0.07 eV from measured ones on average in eight semiconductors; formation energies were 0.5 eV off for Schottky and Frenkel pairs, nearly all in halides, and a like calculation of neutral oxygen vacancies was 0.8 eV off."}, "notes": ["Charges from +1 to −1 were calculated, in a supercell of 48 atoms whose images lie 11.3 Å apart. There, at one mean-value k-point, away from Γ, VASP relaxed ten defect structures with PBEsol, and then, with r²SCAN+rVV10, the best at each charge that the defect held. A relaxation stops, often at its first step in the second functional, once it is predicted to gain under 4 meV more in the first or 8 meV in the second, and that gain is counted. One that runs out of steps may have up to 50 meV left. The size correction (after Kumagai and Oba) uses a static permittivity of 9.5.", "H₂ is taken as no richer than at 1000 K and 1 bar, and all else is at 0 K.", "Only its likeliest places were calculated, so a lower one may have been missed. Only the nearest neighbours are listed, so longer bonds may be left out.", "The remaining notes are on the crystal's structure and ground state.", "The gap in r²SCAN+rVV10 is typically 20 to 30% too narrow, by our tests.", "With spin–orbit coupling a gap in r²SCAN+rVV10 is usually too narrow, so it needn't be nearer the real one than the gap without."], "values": {"host_band_gap_eV": 2.0, "stable_charges": [1, -1], "transition_levels": [{"charges": "+1/-1", "above_valence_band_eV": 1.15, "below_conduction_band_eV": 0.85}], "formation_energy_with_fermi_level_at_valence_band_top_eV": {"+1": 1.08, "0": 2.65, "-1": 3.37}, "formation_energy_with_fermi_level_in_mid_gap_eV": 2.08, "growth_for_these_energies": {"favours_the_defect": "most", "chemical_potentials_from_elements_at_0_K_eV": {"H": -0.71}, "in_equilibrium_with": ["H₂ gas at 1000 K and 1 bar"]}, "capture_of_a_carrier": {"charge_before": 0, "captures": "electron", "zero_phonon_line_eV": 1.27, "relaxation_energy_eV": 0.99, "mean_phonon_energy_meV": 42, "huang_rhys_factor": null, "classical_barrier_to_nonradiative_capture_eV": 0.02, "emission_peak_if_radiative_eV": null, "emission_width_at_300_K_eV": null}}, "structure": {"cell": {"a": 6.496}, "sites": [["Mg", "1a", 0, 0, 0], ["Cd", "3c", 0, 0.5, 0.5], ["Te", "4e", 0.2472, 0.2472, 0.2472]], "relaxed_in": "r²SCAN+rVV10", "starting_structure": "an ordered model of a disordered alloy, made by putting other elements into a structure from the Materials Project or the Crystallography Open Database and relaxing it with the learned potential PET-OMat"}, "ground_state": {"method": "r²SCAN+rVV10", "program": "our DFT code", "energy_above_hull_meV_per_atom": 2, "magnetic_order": "none"}, "repeats": [{"of": "the study of a defect", "report": ["Where the record gives no value, any figure that this repeat has for it isn't a value either.", "With r²SCAN+rVV10, our DFT code recomputed the charge states that are stable or nearly so, on VASP's structures, with its own PAW files and elemental energies. The conditions of growth, the permittivity and HSE06's shift of the band edges weren't recomputed. Our DFT code's orbitals weren't examined, so VASP's runs decide which states count, and which of them move with a band edge. VASP's values are in brackets. Counting from the valence-band top, it has (+1/−1) at 1.16 eV (1.15 eV). The defect's formation energy in mid-gap is 2.06 eV (2.08 eV), and its cost as H⁺ at the valence-band top is 1.06 eV (1.08 eV), and its emission peaks at 0.28 eV (0.28 eV). The band is 0.59 eV wide (0.59 eV) at 300 K, but that keeps the phonons' energy from VASP's forces. The light is that of the transition that was picked from VASP's levels, and its relaxation is 0.99 eV (0.99 eV).", "The repeat doesn't remove any doubt that the notes give."], "run_times": {"this_calculation": ["Our DFT code, r²SCAN+rVV10 single point, 4 runs (1 k-point): from 15 s (48 atoms) to 33 s (49 atoms, charged cell) on 4 vCPUs (AMD EPYC), summing to 1.9 min.", "Our DFT code, r²SCAN+rVV10 single point (49 atoms, 1 k-point, spin-polarised): 21 s on 16 vCPUs (AMD EPYC).", "pydefect, finite-size charge corrections, 3 runs: 2 to 3 s each on 4 vCPUs (AMD EPYC), summing to 8 s.", "Our DFT code, r²SCAN+rVV10 single point with band energies, 2 runs (8 atoms, 5×5×5 k-mesh): 7 s (bands at 4 k-points) and 10 s (bands at 26 k-points) on 4 vCPUs (AMD EPYC).", "Together these used 15 vCPU-minutes."]}}], "notes_on_the_results": {"notes": ["Aligned by the mean electrostatic potential, HSE06's valence-band top lies 0.23 eV below r²SCAN+rVV10's, and its conduction-band bottom 0.15 eV above r²SCAN+rVV10's, whose gap is 1.61 eV with the supercell's settings. These values leave out spin–orbit coupling, which narrows the ground state's gap by 0.26 eV. Unless it is said below, a deep level stays put while those edges move, so its depth changes by that edge's shift.", "The level (+1/−1) takes more than one electron at once (negative U), and there the charge 0 lies 0.42 eV higher.", "At a charge of +1, it has 1 Te at 1.68 Å. At a charge of −1, it has 1 Mg at 1.88 Å and 1 Cd at 1.96 Å, and one Cd atom has moved 0.8 Å towards it.", "At a charge of 0 the defect can capture an electron from the conduction-band bottom, which frees 1.27 eV. The atoms then move, by 7.8 amu^½ Å in mass-weighted distance, and give 0.99 eV to phonons, so the emission peaks at 0.28 eV. Of that relaxation, 0.09 eV is the correction for the cell's size, mostly for the ions' polarisation beyond it. The motion and its forces are only those within the cell. By the forces that set off that motion, the phonons' mean energy is 42 meV, and so the Huang–Rhys factor is 24. That makes the band 0.48 eV wide at half its height in the cold, and 0.59 eV at 300 K. The two states' parabolas cross 0.02 eV up, which is the classical barrier to capture without light. Any error in HSE06's gap passes into these energies. This capture is at the level (0/−1), 0.72 eV above the valence-band top and 1.27 eV below the conduction-band bottom. That isn't among the levels above, since the state at a charge of 0 misses being stable by 0.42 eV where it comes nearest. In that state, with one unpaired electron and 72% of the atoms' spin on one H and one Te, it has 1 Cd at 2.08 Å and 1 Mg at 2.31 Å. Stiff modes rule the phonons' mean energy, and far softer ones the atoms' motion, so that Huang–Rhys factor can't be trusted. By these energies so much of what the capture frees goes to phonons that it would hardly give light, so its peak and width are only for information. In our tests in GaN, this method's emission peaks were 0.15 to 0.9 eV too low."]}, "run_times": {"this_property": ["Our DFT code, r²SCAN single point, 2 runs (8 atoms): 6 s (32 k-points) and 10 s (128 k-points) on 4 vCPUs (AMD EPYC).", "Our DFT code, r²SCAN single point with band energies, 3 runs (8 atoms): from 8 s (32 k-points, bands at 8 k-points) to 9 s (32 k-points, bands at 19 k-points) on 4 vCPUs (AMD EPYC), summing to 25 s.", "Our DFT code, HSE06 single point with band energies (8 atoms, 32 k-points, bands at 1 k-point): 18 s on 16 vCPUs (AMD EPYC).", "Our DFT code, r²SCAN DFPT Γ-point phonons, permittivity and Born charges with their ground state (8 atoms, 54 k-points, 54-point k-mesh for the density and further k-points of its own for the field's response): 40 s on 16 vCPUs (AMD EPYC).", "pydefect, finite-size charge corrections, 17 runs: 2 to 3 s each on 4 vCPUs, summing to 35 s.", "Its runs, timed or not, include those on the perfect crystal, and any on an element, but not those behind its hull of competing phases."]}}